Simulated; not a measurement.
{"formula": "V2CoGe", "space_group": "P2_1/m", "property": "Bader charges", "method": {"name": "r²SCAN, with Bader's analysis of the density", "program": "our DFT code", "known_error": "In our tests on over 100 crystals, our DFT code's and VASP's mean charges of an element differed by 0.01 e in the median, and by about 0.3 e at most, in perchlorates, where our DFT code's match a calculation with all the electrons."}, "notes": ["A Bader charge is not an oxidation state: in a salt it's usually smaller, and in an alloy it also counts how the atoms share the space.", "Our own script averages the atoms' charges, and gives any maximum of the density on a bond between two like atoms of a non-metal or metalloid to those atoms.", "Electrons between the atoms, as in an electride, count as an atom's unless the density has a maximum there.", "The remaining notes are on the crystal's structure and ground state.", "r²SCAN puts the magnetic metals Cr, Fe and Co too low in energy beside many of their compounds, so one that has been made can seem unstable, most of all where that element is among its competing phases.", "r²SCAN can give a metal moments that are too large, or that the real one lacks, and can choose the wrong order."], "values": {"mean_charges_e": {"V": 0.73, "Co": -0.58, "Ge": -0.89}, "mean_basin_volumes_Å3": {"V": 10.6, "Co": 13.1, "Ge": 16.5}}, "structure": {"cell": {"a": 5.217, "b": 4.199, "c": 5.139, "beta": 115.42}, "sites": [["V", "2e", 0.1293, 0.25, 0.358], ["V", "2e", 0.6332, 0.25, 0.3451], ["Co", "2e", 0.164, 0.25, 0.8384], ["Ge", "2e", 0.6784, 0.25, 0.8551]], "relaxed_in": "r²SCAN", "starting_structure": "a calculated one from the Alexandria database"}, "ground_state": {"method": "r²SCAN", "program": "our DFT code", "energy_above_hull_meV_per_atom": 58, "magnetic_order": "antiferromagnetic"}, "run_times": {"this_property": ["Our DFT code, r²SCAN single point with Bader charges (16 atoms, 420 k-points, spin-polarised): 2.2 min on 16 vCPUs (AMD EPYC)."]}}